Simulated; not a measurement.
{"formula": "BaCdAs2O7", "space_group": "P-1", "property": "effective masses", "method": {"name": "r²SCAN without spin–orbit coupling or phonons, as the bare bands' conductivity masses, averaged over each edge's carriers at 300 K", "program": "The DFT code and BoltzTraP2 26.3.1", "known_error": "In our tests against HSE06 with spin–orbit coupling, r²SCAN's mean masses were 8% off for the electrons of 12 semiconductors and 13% off for the holes of nine, which were mostly too light."}, "notes": ["A carrier's mass is the harmonic mean over directions.", "The distance to the next band is the least at one k-point, among the states within 0.1 eV of the edge.", "Coordinates of k are in the reciprocal axes of the conventional cell.", "The remaining notes are on the crystal's structure and ground state.", "The gap in r²SCAN is typically 20 to 30% too narrow, by our tests."], "values": {"electron_mass_mₑ": 0.42, "electron_masses_by_direction_mₑ": {"at 5° from a": 0.36, "at 10° from the normal to the ac plane": 0.44, "at 8° from c": 0.47}, "electron_density_of_states_mass_mₑ": 0.41, "effective_density_of_conduction_states_at_300_K_per_cm3": 6.7e+18, "conduction_bottom_at": "Γ", "distance_to_the_next_conduction_band_eV": 2.14, "hole_mass_mₑ": 2.7, "hole_masses_by_direction_mₑ": {"at 5° from a": 1.0, "at 5° from the normal to the ab plane": 12, "at 7° from b": 23}, "hole_density_of_states_mass_mₑ": 6.0, "effective_density_of_valence_states_at_300_K_per_cm3": 3.7e+20, "valence_top_at": "near k = (−0.02, 0.32, 0.36)", "distance_to_the_next_valence_band_eV": 0.0}, "structure": {"cell": {"a": 5.832, "b": 7.311, "c": 7.751, "alpha": 100.27, "beta": 90.7, "gamma": 97.48}, "sites": [["Ba", "2i", 0.1994, 0.2748, 0.4309], ["Cd", "2i", 0.1862, 0.1647, 0.8979], ["As", "2i", 0.2898, 0.6691, 0.8994], ["As", "2i", 0.3152, 0.777, 0.3144], ["O", "2i", 0.0922, 0.819, 0.891], ["O", "2i", 0.0955, 0.9048, 0.3174], ["O", "2i", 0.2146, 0.4569, 0.7796], ["O", "2i", 0.2841, 0.6161, 0.1138], ["O", "2i", 0.2877, 0.6459, 0.4697], ["O", "2i", 0.4223, 0.098, 0.6757], ["O", "2i", 0.4416, 0.2284, 0.1249]], "relaxed_in": "r²SCAN", "starting_structure": "a calculated one from the Materials Project"}, "ground_state": {"method": "r²SCAN", "program": "dft", "energy_above_hull_meV_per_atom": 0, "magnetic_order": "none"}, "run_times": {"this_property": ["r²SCAN single point with band energies, 5 runs (22 atoms, 36 k-points): from 16 s (bands at 91 k-points) to 41 s (bands at 267 k-points) on 16 vCPUs (AMD EPYC), summing to 2.4 min.", "r²SCAN single point with band energies (22 atoms, 36 k-points, bands at 1 k-point): 16 s on 4 vCPUs (AMD EPYC).", "BoltzTraP2, band interpolation and Boltzmann transport (22 atoms, 8 bands, 623 irreducible k-points): 7 s on 4 vCPUs (Intel Xeon).", "Together these used 40 vCPU-minutes."]}}